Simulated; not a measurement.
{"molecule": "HfCpF2", "what": "The cross section and rate for the ionisation of (cyclopentadienyl)difluorohafnium by electrons, with its polarisability, in the gas", "formula": "C5H5F2Hf", "ligands": {"Cp": "cyclopentadienyl"}, "about": "Each species is calculated as one molecule in vacuum, in its lowest form found. Molecules are chosen to fill series, and some have never been made.", "series": ["The ions of MCpF2, in the gas", "The ions of HfF2X, in the gas", "The ions of HfCpX2, in the gas", "The ions of HfCpₙF2, in the gas", "The ions of HfCp₃₋ₙFₙ, in the gas", "The ions of HfCpFₙ, in the gas"], "method": {"structure": "The lowest form found of the neutral, a doublet, from starts that the learned potential OrbMol-v2 proposed. It was relaxed in ωB97X-D3(BJ), in PySCF.", "cross_section": "The binary-encounter-Bethe (BEB) model of Kim and Rudd (Phys. Rev. A 50, 3954), a formula with no fitted constant, on the binding and kinetic energies of Hartree–Fock orbitals from PySCF 2.15.1. Those are in def2-TZVP. The level with the largest share (100%) of the orbital that ωB97X-D3(BJ)'s ion lacks is moved to ωB97M-V's vertical ionisation energy, as is any that lies above that, and the others keep Hartree–Fock's energies, which are often too deep. The rates depend strongly on those levels, so they're rougher than the peak. It's the total over all the ions that a collision gives, but leaves out excitation followed by autoionisation. Orbitals of like energies are listed together. Atoms beyond Ne have that basis uncontracted, and SBKJC core potentials, after Huo and Kim (Chem. Phys. Lett. 319, 576). Ionisation from those cores is left out.", "on_G₀W₀'s_levels": "The same sum, on ωB97X-D3(BJ)'s orbitals in that basis, with their binding energies from PySCF's G₀W₀ (density-fitted, by analytic continuation), and with no level moved. Each estimates a band of the photoelectron spectrum, without spin–orbit coupling, though beyond about 20 eV a real band often breaks up into satellites. Levels that DFT puts deeper than 40 eV only keep DFT's energies, and are marked so. A level's make-up is Löwdin's, in the free atoms' orbitals. Each spin has levels of its own, which only roughly stand for the ion's multiplets.", "dipole_and_polarisability": "ωB97M-V without its VV10 term, in PySCF, with all electrons in x2c-TZVPPall and diffuse functions. The polarisability is the electronic part alone, from the dipole in small static fields."}, "checks_against_measurements": ["On 1 measured peak cross section of a transition metal's compound, BEB on Hartree–Fock's levels is off by 0.30 Å² (2.0%), but that is too few to judge. BEB on G₀W₀'s levels is off by 9.7%.", "The rates, and the cross sections away from the peak, aren't checked.", "On 23 measured first photoelectron bands of transition metals' compounds (mostly closed shells), G₀W₀ is off by a mean of 0.25 eV (2.6%) and at most 0.7 eV, which passes the limit of 5% that was set beforehand. Their deeper levels aren't checked.", "On 16 measured polarisabilities (of hydrides, halides, three metallocenes and OsO4), ωB97M-V is off by a mean of 0.31 Å³ (3.6%), which passes the limit of 6% that was set beforehand, as do its trends. It had no case like this one, so this counts as unchecked."], "vertical_ionisation_energy_eV": {"ωB97M-V": 6.81, "PBE0-D3(BJ)": 6.88, "r²SCAN-D4": 6.97, "B2GP-PLYP-D3(BJ)": 6.83, "CCSD(T)": 6.85}, "Hartree–Fock_orbitals_[binding_eV,kinetic_eV,electrons]": [[7.5, 26.6, 1, "moved to the ionisation energy"], [9.8, 30.8, 1], [10.0, 29.6, 3], [15.1, 36.7, 4], [15.3, 32.5, 2], [15.7, 37.8, 4], [16.2, 78.1, 5], [16.5, 77.6, 3], [17.0, 80.1, 2], [17.4, 76.4, 2], [20.0, 26.1, 2], [20.9, 35.8, 4], [27.0, 41.3, 4], [32.6, 38.9, 2], [40.2, 100.2, 4], [43.9, 44.3, 1], [45.5, 42.6, 1], [45.9, 49.3, 4], [81.5, 33.0, 2], [306.4, 435.9, 10], [713.9, 1013.4, 4]], "BEB_cross_section_Å²": {"8 eV": 0.224, "10 eV": 0.603, "12 eV": 1.47, "15 eV": 2.59, "20 eV": 5.37, "30 eV": 10.1, "50 eV": 14.3, "70 eV": 15.6, "100 eV": 15.6, "200 eV": 12.9, "500 eV": 7.85, "1000 eV": 4.84}, "its_peak": {"eV": 83, "Å²": 15.7}, "BEB_rate_coefficient_for_Maxwellian_electrons_m³_per_s": {"kT = 2 eV": {"value": 8.5e-16, "with_the_methods'_highest_and_lowest_ionisation_energies": [7.9e-16, 8.5e-16]}, "kT = 3 eV": {"value": 4.6e-15, "with_the_methods'_highest_and_lowest_ionisation_energies": [4.4e-15, 4.6e-15]}, "kT = 5 eV": {"value": 2.3e-14, "with_the_methods'_highest_and_lowest_ionisation_energies": [2.2e-14, 2.3e-14]}, "kT = 10 eV": {"value": 1.1e-13, "with_the_methods'_highest_and_lowest_ionisation_energies": [1.1e-13, 1.1e-13]}}, "on_G₀W₀'s_levels": {"G₀W₀_levels_[binding_eV,kinetic_eV,electrons,make-up]": [[6.7, 26.6, 1, "64% Hf 5d, 28% Hf 6s"], [9.7, 33.2, 3, "87% C 2p"], [9.9, 30.7, 1, "86% C 2p"], [13.8, 42.6, 3, "69% C 2p"], [13.8, 46.6, 1, "61% C 2p, 20% F 2p"], [14.0, 77.8, 3, "85% F 2p"], [14.1, 69.0, 3, "69% F 2p, 23% C 2p"], [14.3, 78.0, 2, "88% F 2p"], [14.4, 42.2, 1, "58% C 2p, 20% H 1s"], [14.4, 46.0, 3, "55% C 2p, 21% F 2p"], [14.5, 56.7, 2, "48% F 2p, 35% C 2p"], [14.9, 69.3, 2, "66% F 2p"], [15.0, 53.9, 2, "46% F 2p, 42% C 2p"], [18.2, 26.4, 2, "56% C 2p, 29% H 1s"], [18.6, 36.6, 4, "49% C 2p, 25% C 2s"], [23.2, 42.1, 4, "55% C 2s, 29% C 2p"], [27.6, 39.5, 2, "62% C 2s, 24% C 2p"], [34.6, 106.5, 3, "86% F 2s"], [35.3, 106.0, 1, "87% F 2s"], [40.8, 43.5, 2, "99% Hf 5p", "DFT's"], [41.5, 44.4, 4, "92% Hf 5p", "DFT's"], [73.3, 33.5, 2, "98% Hf 5s", "DFT's"], [280.4, 435.4, 10, "99% C 1s", "DFT's"], [672.6, 1012.9, 4, "100% F 1s", "DFT's"]], "BEB_cross_section_Å²": {"8 eV": 0.246, "10 eV": 0.68, "12 eV": 1.55, "15 eV": 2.97, "20 eV": 6.57, "30 eV": 11.9, "50 eV": 16.6, "70 eV": 17.9, "100 eV": 17.7, "200 eV": 14.6, "500 eV": 8.83, "1000 eV": 5.43}, "its_peak": {"eV": 80, "Å²": 18.0}, "BEB_rate_coefficient_for_Maxwellian_electrons_m³_per_s": {"kT = 2 eV": 9.4e-16, "kT = 3 eV": 5.2e-15, "kT = 5 eV": 2.7e-14, "kT = 10 eV": 1.3e-13}, "agreement": "Its first level, at 6.73 eV, is 1% below ωB97M-V's vertical ionisation energy without its spin–orbit shift. Its peak is 14% above that on Hartree–Fock's levels, and its rate at kT = 3 eV is 14% above theirs."}, "in_ωB97M-V": {"dipole_moment_D": 2.98, "mean_polarisability_Å³": 13.7}, "atoms_in_ωB97X-D3(BJ)_Å": "Hf 0.000 0.000 0.000; C -2.252 0.757 0.786; C -2.444 -0.527 0.198; C -2.155 -0.425 -1.181; C -1.752 0.916 -1.455; C -1.849 1.648 -0.235; H -2.401 1.006 1.837; H -2.758 -1.429 0.725; H -2.185 -1.242 -1.903; H -1.503 1.326 -2.434; H -1.602 2.703 -0.102; F 0.782 -1.709 -0.431; F 1.232 1.248 0.800", "run_times": ["ωB97X-D3(BJ) relaxations of a neutral species, with its vibrations, and its single points in four functionals and with spin–orbit coupling, and its ions at that structure, its Hartree–Fock orbitals and its dipole in small fields, in PySCF (13 atoms): 990 s on 8 vCPUs (AMD EPYC).", "ωB97X-D3(BJ) single points of a neutral and its cation, with the neutral's Hartree–Fock orbitals and G0W0 levels, in PySCF (13 atoms): 148 s on 8 vCPUs (AMD EPYC)."]}